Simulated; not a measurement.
{"formula": "Na5Gd4Si4O16F", "space_group": "I-4", "property": "phonon spectrum", "method": {"name": "harmonic phonons by finite displacements in r²SCAN", "program": "The DFT code for the forces and phonopy 4.13 for the interpolation, with our own scripts for the force constants and sums", "known_error": "In our tests of r²SCAN on magnetic insulators, mostly with a U, the highest optical frequency at Γ, without any longitudinal shift, was typically 1% from the measured one and at worst 35% (17 crystals), and the entropy, which lacks the spins' part, up to 22% too low (4)."}, "notes": ["The force constants are from frozen waves at 4 distinct wavevectors, on a superlattice that is at least 10 Å across.", "The LO–TO splitting is from Born charges and ε∞ found by perturbation theory with PBEsol, on the crystal as relaxed in PBEsol, so the longitudinal modes and the highest frequency are less sure than the rest.", "The optical frequencies at Γ are without the shift of the longitudinal modes.", "The sums over the modes are given whether or not the crystal survives to each temperature, and leave out anharmonicity, thermal expansion and the spins' part.", "An instability between the calculated wavevectors could be missed, as could a weak one to a uniform strain.", "The Debye temperature is that of a Debye spectrum with the same mean frequency, and can lie far from the usual one, which rests on the sound waves.", "The dispersion's lines are in the reciprocal axes of the conventional cell, and run from Γ up to the wave that doubles the primitive cell. A point with * is interpolated, which is least sure for the lowest branches, and can make a real mode imaginary. At ζ = 0 the longitudinal modes have their shift for that direction.", "Wavevectors q are in the reciprocal axes of the conventional cell. After ≡ comes the shortest equivalent one.", "The remaining notes are on the crystal's structure and ground state.", "The gap in r²SCAN is typically 20 to 30% too narrow, by our tests.", "r²SCAN can choose the wrong magnetic order, or give one to a crystal that really has none."], "caution": "The crystal's structure or ground state is in some doubt; see the notes after the results.", "structure": {"cell": {"a": 11.689, "c": 5.439}, "sites": [["Na", "2a", 0, 0, 0], ["Na", "8g", 0.0889, 0.3943, 0.4875], ["Gd", "8g", 0.1159, 0.8169, 0.4768], ["Si", "8g", 0.1031, 0.2474, 0.9893], ["O", "8g", 0.0345, 0.2101, 0.7413], ["O", "8g", 0.0482, 0.1851, 0.2287], ["O", "8g", 0.1079, 0.386, 0.0217], ["O", "8g", 0.2032, 0.7658, 0.062], ["F", "2b", 0, 0, 0.5]], "relaxed_in": "r²SCAN", "starting_structure": "a calculated one from the Materials Project"}, "values": {"has_imaginary_modes": false, "highest_frequency_cm-1": 1031, "optical_frequencies_at_gamma_cm-1": [76, 81, 81, 97, 100, 106, 108, 113, 113, 117, 125, 125, 130, 147, 147, 148, 151, 155, 164, 164, 169, 169, 170, 170, 176, 188, 192, 192, 204, 204, 212, 212, 217, 217, 221, 224, 226, 226, 227, 237, 255, 256, 267, 271, 271, 295, 295, 301, 308, 308, 313, 374, 380, 386, 386, 405, 408, 434, 434, 491, 496, 501, 501, 513, 515, 530, 530, 538, 560, 560, 560, 847, 850, 857, 857, 894, 894, 900, 902, 919, 924, 924, 924, 956, 956, 965, 967], "highest_longitudinal_frequency_at_gamma_cm-1": 1025, "frequencies_at_zone_boundary_cm-1": {"q = (1/2, 1/2, 0)": [49, 49, 69, 70, 78, 87, 97, 98, 104, 105, 114, 116, 120, 124, 125, 129, 131, 135, 146, 150, 156, 161, 165, 167, 169, 174, 175, 181, 181, 187, 190, 196, 203, 210, 211, 217, 224, 224, 227, 231, 234, 249, 249, 259, 259, 261, 281, 286, 293, 297, 298, 305, 331, 334, 373, 374, 386, 394, 405, 407, 430, 433, 491, 494, 510, 512, 514, 520, 532, 532, 553, 558, 563, 565, 848, 849, 859, 862, 891, 901, 902, 909, 920, 921, 925, 925, 954, 967, 978, 999], "q = (0, 0, 1) ≡ (1, 0, 0)": [60, 68, 68, 68, 77, 93, 93, 98, 98, 108, 111, 115, 115, 133, 133, 138, 140, 142, 142, 146, 150, 160, 160, 165, 165, 168, 174, 181, 181, 190, 190, 197, 197, 198, 199, 210, 219, 231, 236, 236, 249, 254, 256, 257, 257, 264, 277, 286, 286, 287, 303, 308, 333, 333, 373, 380, 380, 400, 402, 402, 424, 430, 496, 496, 501, 508, 520, 520, 525, 535, 560, 560, 563, 565, 850, 850, 860, 860, 881, 900, 900, 908, 921, 921, 922, 927, 967, 967, 973, 1001], "q = (1/2, 0, 1/2)": [62, 77, 83, 87, 90, 98, 100, 106, 109, 113, 117, 121, 124, 132, 134, 137, 141, 145, 148, 151, 157, 163, 164, 168, 173, 176, 185, 191, 197, 199, 201, 206, 211, 213, 218, 224, 227, 235, 241, 248, 251, 260, 262, 268, 273, 275, 282, 287, 290, 291, 295, 296, 298, 302, 376, 379, 384, 391, 403, 414, 420, 432, 496, 497, 500, 503, 521, 528, 528, 535, 538, 548, 549, 559, 852, 852, 852, 853, 890, 891, 896, 897, 926, 927, 930, 939, 949, 975, 980, 1026]}, "dispersion_cm-1": {"(ζ, 0, 0)": {"ζ = 0": [0, 0, 0, 76, 81, 82, 97, 100, 106, 108, 113, 114, 117, 125, 125, 130, 147, 148, 148, 151, 155, 164, 167, 169, 170, 170, 175, 176, 188, 192, 192, 204, 207, 211, 212, 217, 221, 224, 225, 226, 227, 237, 245, 255, 256, 267, 271, 292, 295, 301, 305, 308, 313, 345, 374, 380, 386, 386, 405, 408, 434, 434, 491, 496, 501, 513, 515, 521, 530, 538, 550, 560, 560, 562, 847, 850, 857, 862, 894, 900, 902, 913, 919, 924, 924, 927, 956, 965, 967, 998], "ζ = 1/2*": [40, 43, 72, 74, 78, 80, 91, 96, 105, 108, 112, 115, 119, 123, 125, 132, 137, 143, 146, 149, 156, 162, 163, 165, 169, 172, 175, 179, 182, 188, 193, 198, 201, 205, 211, 217, 219, 224, 227, 234, 241, 246, 249, 258, 260, 265, 275, 288, 290, 296, 298, 309, 325, 340, 372, 377, 384, 394, 404, 405, 428, 433, 494, 495, 502, 511, 516, 522, 530, 534, 555, 560, 563, 564, 848, 850, 859, 861, 888, 900, 901, 911, 920, 922, 923, 927, 960, 966, 971, 1001], "ζ = 1": [60, 68, 68, 68, 77, 93, 93, 98, 98, 108, 111, 115, 115, 133, 133, 138, 140, 142, 142, 146, 150, 160, 160, 165, 165, 168, 174, 181, 181, 190, 190, 197, 197, 198, 199, 210, 219, 231, 236, 236, 249, 254, 256, 257, 257, 264, 277, 286, 286, 287, 303, 308, 333, 333, 373, 380, 380, 400, 402, 402, 424, 430, 496, 496, 501, 508, 520, 520, 525, 535, 560, 560, 563, 565, 850, 850, 860, 860, 881, 900, 900, 908, 921, 921, 922, 927, 967, 967, 973, 1001]}, "(ζ, ζ, 0)": {"ζ = 0": [0, 0, 0, 76, 81, 82, 97, 100, 106, 108, 113, 114, 117, 125, 125, 130, 147, 148, 148, 151, 155, 164, 167, 169, 170, 170, 175, 176, 188, 192, 192, 204, 207, 211, 212, 217, 221, 224, 225, 226, 227, 237, 245, 255, 256, 267, 271, 292, 295, 301, 305, 308, 313, 345, 374, 380, 386, 386, 405, 408, 434, 434, 491, 496, 501, 513, 515, 521, 530, 538, 550, 560, 560, 562, 847, 850, 857, 862, 894, 900, 902, 913, 919, 924, 924, 927, 956, 965, 967, 998], "ζ = 1/4*": [29, 31, 57, 76, 77, 80, 94, 99, 101, 108, 114, 115, 118, 125, 127, 129, 140, 142, 147, 153, 154, 163, 166, 167, 170, 172, 173, 178, 183, 189, 194, 199, 203, 211, 213, 218, 221, 222, 226, 226, 235, 244, 247, 257, 258, 262, 276, 290, 294, 295, 303, 307, 321, 342, 374, 376, 386, 391, 405, 407, 432, 433, 490, 495, 505, 513, 514, 521, 530, 535, 552, 558, 563, 563, 847, 850, 858, 862, 893, 900, 902, 911, 919, 923, 925, 926, 955, 967, 972, 999], "ζ = 1/2": [49, 49, 69, 70, 78, 87, 97, 98, 104, 105, 114, 116, 120, 124, 125, 129, 131, 135, 146, 150, 156, 161, 165, 167, 169, 174, 175, 181, 181, 187, 190, 196, 203, 210, 211, 217, 224, 224, 227, 231, 234, 249, 249, 259, 259, 261, 281, 286, 293, 297, 298, 305, 331, 334, 373, 374, 386, 394, 405, 407, 430, 433, 491, 494, 510, 512, 514, 520, 532, 532, 553, 558, 563, 565, 848, 849, 859, 862, 891, 901, 902, 909, 920, 921, 925, 925, 954, 967, 978, 999]}, "(0, 0, ζ)": {"ζ = 0": [0, 0, 0, 78, 81, 81, 97, 106, 107, 113, 113, 117, 117, 125, 125, 130, 147, 147, 148, 151, 155, 164, 164, 169, 169, 170, 171, 176, 192, 192, 204, 204, 209, 211, 217, 217, 218, 223, 224, 226, 226, 237, 245, 255, 265, 271, 271, 295, 295, 301, 308, 308, 310, 331, 375, 380, 386, 386, 405, 408, 434, 434, 493, 496, 501, 501, 513, 528, 530, 530, 538, 560, 560, 563, 847, 851, 857, 857, 894, 894, 900, 903, 919, 924, 924, 956, 956, 965, 967, 1025], "ζ = 1/2*": [71, 81, 81, 85, 95, 95, 97, 100, 109, 113, 113, 117, 127, 131, 131, 141, 144, 144, 148, 150, 160, 161, 161, 171, 171, 174, 183, 197, 197, 199, 207, 210, 210, 214, 217, 226, 226, 231, 239, 245, 253, 253, 264, 274, 274, 276, 284, 287, 287, 290, 295, 297, 297, 303, 375, 381, 381, 392, 403, 419, 419, 427, 497, 497, 499, 502, 521, 527, 527, 534, 541, 548, 548, 559, 852, 852, 852, 852, 890, 891, 891, 900, 926, 926, 930, 940, 952, 975, 975, 1029], "ζ = 1": [60, 68, 68, 68, 77, 93, 93, 98, 98, 108, 111, 115, 115, 133, 133, 138, 140, 142, 142, 146, 150, 160, 160, 165, 165, 168, 174, 181, 181, 190, 190, 197, 197, 198, 199, 210, 219, 231, 236, 236, 249, 254, 256, 257, 257, 264, 277, 286, 286, 287, 303, 308, 333, 333, 373, 380, 380, 400, 402, 402, 424, 430, 496, 496, 501, 508, 520, 520, 525, 535, 560, 560, 563, 565, 850, 850, 860, 860, 881, 900, 900, 908, 921, 921, 922, 927, 967, 967, 973, 1001]}}, "density_of_states": {"bin_width_cm-1": 100, "percent_of_modes": [8, 26, 23, 7, 7, 11, 0, 0, 8, 9, 1]}, "mean_frequency_cm-1": 380, "mean_frequency_by_element_cm-1": {"Na": 162, "Gd": 143, "Si": 597, "O": 461, "F": 255}, "debye_temperature_of_the_mean_frequency_K": 729, "widest_gap_cm-1": 281, "branch_groups": [{"branches": 54, "range_cm-1": [0, 345], "kinetic_energy_percent": {"O": 38, "Na": 28, "Gd": 22}}, {"branches": 8, "range_cm-1": [371, 434], "kinetic_energy_percent": {"O": 92}}, {"branches": 12, "range_cm-1": [490, 566], "kinetic_energy_percent": {"O": 76, "Si": 22}}, {"branches": 4, "range_cm-1": [847, 862], "kinetic_energy_percent": {"O": 93}}, {"branches": 11, "range_cm-1": [881, 984], "kinetic_energy_percent": {"O": 59, "Si": 40}}, {"branches": 1, "range_cm-1": [998, 1031], "kinetic_energy_percent": {"O": 59, "Si": 41}}], "zero_point_energy_meV_per_atom": 70.7, "vibrational_free_energy_meV_per_atom": {"50 K": 70, "100 K": 69, "200 K": 58, "298 K": 41, "600 K": -49, "1000 K": -223}, "vibrational_entropy_J_per_K_mol_atoms": {"50 K": 1.4, "100 K": 5.6, "200 K": 14.0, "298 K": 20.8, "600 K": 35.4, "1000 K": 47.4}, "isochoric_heat_capacity_J_per_K_mol_atoms": {"50 K": 3.4, "100 K": 9.0, "200 K": 15.3, "298 K": 18.6, "600 K": 22.7, "1000 K": 24.0}, "isochoric_specific_heat_at_298_K_J_per_g_K": 0.493, "mean_on_site_force_constant_N_per_m": {"Na": 41, "Gd": 246, "Si": 751, "O": 270, "F": 81}, "rms_displacement_along_one_axis_at_298_K_Å": {"Na": 0.132, "Gd": 0.068, "Si": 0.068, "O": 0.094, "F": 0.107}, "rms_displacement_along_one_axis_at_0_K_Å": {"Na": 0.071, "Gd": 0.031, "Si": 0.041, "O": 0.059, "F": 0.064}, "rms_displacement_by_axis_at_298_K_Å": {"Na": {"c": 0.163, "perpendicular to c": 0.114}, "Gd": {"c": 0.072, "perpendicular to c": 0.066}, "Si": {"c": 0.063, "perpendicular to c": 0.07}, "O": {"c": 0.095, "perpendicular to c": 0.093}, "F": {"c": 0.131, "perpendicular to c": 0.093}}}, "ground_state": {"method": "r²SCAN", "program": "dft", "energy_above_hull_meV_per_atom": 0, "magnetic_order": "antiferromagnetic", "kind_of_order_is_decided_in_this_method": false}, "notes_on_the_results": {"notes": ["The zone's boundary is listed only where a wave doubles the cell. The softest mode there has 65% of its kinetic energy on Gd and 20% on O, and moves the atoms mostly along c. Na moves furthest.", "The forces are those of its calculated antiferromagnetic order at 0 K.", "The remaining notes are on the crystal's structure and ground state.", "The magnetic order is undecided, since the lowest states are too close to rank with confidence."]}, "run_times": {"this_property": ["r²SCAN single point, 206 runs (spin-polarised): from 16 s (30 atoms, 24 k-points) to 67 s (60 atoms, 12 k-points) on 16 vCPUs, summing to 2.2 h.", "PBEsol single point (30 atoms, 24 k-points, spin-polarised): 29 s on 4 vCPUs (AMD EPYC).", "PBEsol single point (30 atoms, 160 k-points, spin-polarised): 47 s on 16 vCPUs (AMD EPYC).", "PBEsol relaxation (30 atoms, 24 k-points, spin-polarised, 5 steps): 21 s on 16 vCPUs (AMD EPYC).", "PBEsol single point with band energies, 3 runs (30 atoms, 160 k-points, spin-polarised): from 61 s (bands at 42 k-points) to 66 s (bands at 64 k-points) on 16 vCPUs (AMD EPYC), summing to 3.1 min.", "PBEsol DFPT permittivity and Born charges with their ground state (30 atoms, 24 k-points, further k-points of its own for the field's response, spin-polarised): 84 s on 16 vCPUs (AMD EPYC).", "phonopy, phonon spectrum and thermal properties from given force constants (30 atoms): 18 s on 4 vCPUs (AMD EPYC).", "phonopy, phonon density of states from given force constants (30 atoms): 8 s on 4 vCPUs (AMD EPYC).", "phonopy, phonon dispersion from given force constants (30 atoms): 3 s on 4 vCPUs (AMD EPYC).", "Together these used 36 vCPU-hours."]}}